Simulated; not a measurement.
{"material": "NbSn₂ on 6H-SiC(0001)", "family": "contacts to silicon carbide", "design": {"semiconductor": "6H-SiC", "face": "(0001)", "contact": "NbSn2"}, "name": "NbSn₂ on 6H-SiC(0001)", "semiconductor": "6H-SiC", "semiconductor_face": "(0001)", "contact": "NbSn2", "contact_structure": "relaxed from COD 1528219", "contact_space_group": "Fddd", "spin": "none, so any magnetic order is left out", "terminating_element": null, "segregated_element": null, "method": "Periodic cells of alternating semiconductor and contact, each with two interfaces and its own orientation of the contact, which takes the strain. The learned potential PET-MAD chose each cell's endings and arrangement. Our DFT code then relaxed all but the semiconductor's middle in r²SCAN (PAW, 480 eV). A barrier joins r²SCAN's Fermi level to the bulk's HSE06 band edges through the electrostatic potential in that middle, with spin–orbit coupling in the valence edge. It is the named face's, and the interface energy is the mean of that face's and the opposite one's. The interface energy is against the bulk semiconductor and the strained contact, whose strain energy is the learned potential's, at the chemical potentials given, which are in the middle of any range that is left free, and against the pure element for any added atoms. That with no reservoir has each cell at the potentials that favour it least, of those that the two crystals allow. A relaxation has settled once its forces are under 0.12 eV/Å and the next step promises under 0.03 eV, or once they are under 0.35 eV/Å and two steps have gained under 0.03 eV.", "check_against_measurements": {"summary": "This method failed its comparison with measurements on such contacts. Against 8 published barriers of cleanly laid or reacted contacts on bare 6H-SiC, it was 0.39 eV off (root mean square), and 0.18 eV too high on average. Seven more, on oxygen-covered 3C-SiC, were 0.71 eV too low. Over all 15, the difference between two contacts was 0.51 eV off, which is worse than the 0.41 eV of predicting none, and had the right sign in only 12 of 23 pairs that differ by 0.2 eV or more. Most compounds, and interface energies, are unchecked. The calculated gaps are 0.11 to 0.14 eV under the measured ones in Hara's thesis (Kyoto University). So these values are this method's, and aren't known to be a real contact's.", "properties": {}}, "notes": ["with one cell, the barrier is that of the arrangement found, and another search could give a different one", "on this polar face the barrier is rough, as the potential's slope in the semiconductor's middle is followed in a straight line to the face", "every interface is clean and at 0 K; the search lets the outer 3 to 4 Å of each crystal mix, which for a reactive metal can take up most or all of the contact, as that may be only 11 Å thick", "the search is short and can miss the lowest arrangement, and the barriers have no image lowering or band bending", "the k-mesh is shifted to leave out the zone's centre, so states at a band's very edge aren't sampled; a negative barrier means that the Fermi level lies in the band, and its size is rough", "VASP supplied the band edges' small steps from the k-mesh to the true extrema, and the spin–orbit shift", "the search could add or remove outer atoms, so the element that meets the contact needn't be the one that usually ends this face"], "electron_barrier_eV": 0.38, "hole_barrier_eV": 2.53, "hse06_band_gap_eV": 2.91, "interface_energy_J_per_m2": 1.61, "interface_energy_with_no_reservoir_J_per_m2": 1.98, "values_are": "means over the cells", "cells_without_a_result": 0, "barrier_standard_error_eV": 0.27, "barrier_standard_error_is": "from the 0.27 eV by which such a contact's cells usually scatter", "chemical_potentials_against_the_elements_eV": {"Si": -0.36, "C": -0.36, "Nb": -0.3, "Sn": -0.15}, "cells": [{"contact_face": "(001)", "contact_strains_percent": [-6.5, -6.6], "area_angstrom2": 24.6, "formula": "C24Nb8Si26Sn13", "electron_barrier_eV": 0.38, "hole_barrier_eV": 2.53, "interface_energy_J_per_m2": 1.61, "rough_electron_barrier_at_the_opposite_face_eV": 2.13, "k_mesh": [6, 6, 1], "largest_force_eV_per_angstrom": 0.059, "relaxation_settled": true, "thickest_mixed_layer_angstrom": 0.0, "contact_atoms": 21, "contact_atoms_over_3.6_angstrom_from_the_semiconductors": 14, "structure_from_the_learned_potential": {"lattice_angstrom": [[0.0, 5.329, 0.0], [-4.615, -2.664, 0.0], [-1.339, -0.502, 39.223]], "species": ["Sn", "Nb", "Nb", "Sn", "Si", "Si", "C", "C", "C", "Si", "Si", "Si", "C", "C", "C", "Si", "Si", "Si", "C", "C", "C", "Si", "Si", "Si", "C", "C", "C", "Si", "Si", "Si", "C", "C", "C", "Si", "Si", "Si", "C", "C", "C", "Si", "Si", "Si", "C", "C", "C", "Si", "Si", "Si", "C", "C", "C", "Si", "Si", "Si", "Nb", "Nb", "Sn", "Sn", "Sn", "Sn", "Nb", "Nb", "Sn", "Sn", "Sn", "Sn", "Nb", "Nb", "Sn", "Sn", "Sn"], "cartesian_positions_angstrom": [[-0.805, 0.463, -12.721], [-3.092, -0.911, -11.643], [-0.758, 3.13, -11.671], [-3.07, 1.772, -10.219], [-1.392, -0.588, -9.687], [-0.18, 1.491, -9.687], [-3.083, 1.777, -7.898], [-1.533, -0.886, -7.836], [-4.617, -0.894, -7.836], [-3.082, 0.015, -7.264], [-1.556, 2.658, -7.263], [-4.6, 2.655, -7.22], [-3.078, 0.003, -5.353], [0.005, -0.003, -5.33], [-1.544, 2.663, -5.353], [-0.001, 1.779, -4.725], [-1.541, 4.439, -4.725], [-3.074, 1.774, -4.719], [0.0, 1.776, -2.831], [-1.538, 4.441, -2.831], [-3.077, 1.776, -2.831], [-1.538, 0.888, -2.204], [-3.077, -1.776, -2.204], [0.0, 3.553, -2.204], [-1.538, 0.888, -0.317], [-3.077, -1.776, -0.317], [0.0, 3.553, -0.317], [-3.077, 0.0, 0.314], [0.0, 0.0, 0.314], [-1.538, 2.664, 0.314], [-3.077, 0.0, 2.206], [0.0, 0.0, 2.206], [-1.538, 2.664, 2.206], [-1.538, 0.888, 2.831], [-3.077, -1.776, 2.831], [0.0, 3.553, 2.831], [-1.537, 0.888, 4.726], [-3.077, -1.777, 4.725], [0.0, 3.554, 4.725], [0.001, 1.78, 5.344], [-1.541, 4.44, 5.345], [-3.074, 1.775, 5.344], [-3.072, 1.775, 7.244], [-1.543, 4.44, 7.246], [-4.615, -0.882, 7.245], [-4.614, 2.666, 7.846], [-1.54, 2.665, 7.868], [-3.077, 0.003, 7.87], [-4.616, 2.669, 9.734], [-1.541, 2.665, 9.793], [-3.082, 0.006, 9.789], [-4.619, -0.9, 10.371], [-1.516, 4.452, 10.368], [-3.1, 1.792, 10.384], [-2.996, -0.069, 12.322], [-1.634, 2.663, 12.388], [-4.626, -2.459, 12.95], [-2.88, 1.177, 14.937], [-1.456, 3.789, 15.056], [0.167, 1.271, 16.68], [0.196, 3.94, 17.462], [-2.124, -0.074, 17.51], [-2.108, 2.592, 18.554], [-3.65, -0.058, 20.013], [-0.583, -0.064, 20.015], [-2.114, 2.603, 21.551], [0.193, 1.272, 22.496], [0.193, 3.936, 22.556], [-2.113, -0.061, 23.516], [-0.558, 2.621, 25.048], [-3.662, 2.582, 25.052]]}, "structure_relaxed_in_r2scan": {"lattice_angstrom": [[0.0, 5.329, 0.0], [-4.615, -2.664, 0.0], [-1.364, -0.525, 39.3]], "species": ["Sn", "Nb", "Nb", "Sn", "Si", "Si", "C", "C", "C", "Si", "Si", "Si", "C", "C", "C", "Si", "Si", "Si", "C", "C", "C", "Si", "Si", "Si", "C", "C", "C", "Si", "Si", "Si", "C", "C", "C", "Si", "Si", "Si", "C", "C", "C", "Si", "Si", "Si", "C", "C", "C", "Si", "Si", "Si", "C", "C", "C", "Si", "Si", "Si", "Nb", "Nb", "Sn", "Sn", "Sn", "Sn", "Nb", "Nb", "Sn", "Sn", "Sn", "Sn", "Nb", "Nb", "Sn", "Sn", "Sn"], "cartesian_positions_angstrom": [[-0.772, 0.442, -12.698], [-3.082, -0.875, -11.632], [-0.785, 3.103, -11.674], [-3.094, 1.784, -10.206], [-1.394, -0.599, -9.688], [-0.157, 1.492, -9.688], [-3.084, 1.778, -7.888], [-1.534, -0.886, -7.841], [-4.618, -0.894, -7.84], [-3.082, 0.014, -7.261], [-1.555, 2.659, -7.261], [-4.602, 2.655, -7.218], [-3.078, 0.003, -5.35], [0.004, -0.003, -5.329], [-1.542, 2.664, -5.35], [-0.001, 1.779, -4.728], [-1.542, 4.439, -4.728], [-3.074, 1.774, -4.722], [0.0, 1.776, -2.831], [-1.538, 4.441, -2.831], [-3.077, 1.776, -2.831], [-1.538, 0.888, -2.204], [-3.077, -1.776, -2.204], [0.0, 3.553, -2.204], [-1.538, 0.888, -0.317], [-3.077, -1.776, -0.317], [0.0, 3.553, -0.317], [-3.077, 0.0, 0.314], [0.0, 0.0, 0.314], [-1.538, 2.664, 0.314], [-3.077, 0.0, 2.206], [0.0, 0.0, 2.206], [-1.538, 2.664, 2.206], [-1.538, 0.888, 2.831], [-3.077, -1.776, 2.831], [0.0, 3.553, 2.831], [-1.532, 0.893, 4.725], [-3.073, -1.772, 4.725], [0.005, 3.559, 4.726], [0.006, 1.784, 5.342], [-1.535, 4.446, 5.342], [-3.069, 1.781, 5.342], [-3.063, 1.786, 7.239], [-1.532, 4.45, 7.239], [-4.605, -0.874, 7.239], [-4.604, 2.675, 7.852], [-1.526, 2.677, 7.862], [-3.067, 0.013, 7.864], [-4.597, 2.68, 9.73], [-1.514, 2.686, 9.769], [-3.062, 0.023, 9.774], [-4.597, -0.89, 10.39], [-1.503, 4.474, 10.39], [-3.07, 1.818, 10.399], [-2.998, -0.052, 12.378], [-1.596, 2.675, 12.4], [-4.614, -2.483, 12.934], [-2.951, 1.103, 14.974], [-1.532, 3.719, 15.094], [0.104, 1.253, 16.732], [0.161, 3.918, 17.439], [-2.166, -0.118, 17.598], [-2.136, 2.556, 18.597], [-3.682, -0.09, 20.067], [-0.624, -0.09, 20.064], [-2.145, 2.576, 21.571], [0.165, 1.248, 22.548], [0.161, 3.912, 22.598], [-2.143, -0.08, 23.587], [-0.607, 2.585, 25.117], [-3.676, 2.587, 25.114]]}}], "notes_on_the_results": {"notes": ["the search could add or remove atoms at the chemical potentials given, as if from a reservoir, and the interface energy includes what that gained; had the two crystals been their only source, with pure elements left over, the same cells would give 1.98 J/m², or less if those elements reacted in turn"]}, "run_times": ["structure search with the learned potential PET-MAD (71 atoms): 417 s on 16 vCPUs (AMD EPYC).", "r²SCAN relaxation in our DFT code (71 atoms): 118 s on 16 vCPUs (Intel Xeon).", "r²SCAN single point in our DFT code (71 atoms): 218 s on 16 vCPUs (Intel Xeon)."]}